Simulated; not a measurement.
{"formula": "Ba3Tc2O7", "space_group": "I4/mmm", "property": "effective masses", "method": {"name": "r²SCAN without spin–orbit coupling or phonons, as the bare bands' conductivity masses, averaged over each edge's carriers at 300 K", "program": "The DFT code and BoltzTraP2 26.3.1", "known_error": "We have no test on magnets, whose masses depend strongly on the functional."}, "notes": ["A carrier's mass is the harmonic mean over directions.", "The distance to the next band is the least at one k-point, among the states within 0.1 eV of the edge.", "The moments are held in their order, which a real crystal may have lost at 300 K. Another order, even of nearly the same energy, can halve or double a heavy mass.", "Values are capped at 50 mₑ. A heavier mass is only rough, and the interpolation's noise can make it far too light.", "The remaining notes are on the crystal's structure and ground state.", "r²SCAN can choose the wrong magnetic order, or give one to a crystal that really has none."], "caution": "Some of these results are doubtful; see the notes after them.", "structure": {"cell": {"a": 4.03, "c": 21.485}, "sites": [["Ba", "2a", 0, 0, 0], ["Ba", "4e", 0, 0, 0.1844], ["Tc", "4e", 0, 0, 0.4046], ["O", "2b", 0, 0, 0.5], ["O", "4e", 0, 0, 0.3106], ["O", "8g", 0, 0.5, 0.0954]], "relaxed_in": "r²SCAN", "starting_structure": "a calculated one from the Alexandria database"}, "values": {"electron_mass_mₑ": 0.4, "electron_masses_by_direction_mₑ": {"in the ab plane": 0.27, "along c": "over 50"}, "electron_density_of_states_mass_mₑ": 1.6, "effective_density_of_conduction_states_at_300_K_per_cm3": 5.1e+19, "distance_to_the_next_conduction_band_of_its_spin_eV": 0.0, "hole_mass_mₑ": 2.6, "hole_masses_by_direction_mₑ": {"in the ab plane": 1.8, "along c": 12}, "hole_density_of_states_mass_mₑ": 6.8, "effective_density_of_valence_states_at_300_K_per_cm3": 4.4e+20, "distance_to_the_next_valence_band_of_its_spin_eV": 0.0}, "ground_state": {"method": "r²SCAN", "program": "dft", "energy_above_hull_meV_per_atom": 0, "magnetic_order": "antiferromagnetic"}, "notes_on_the_results": {"notes": ["Electrons: 0.27 mₑ in the ab plane and 150 along c, with a harmonic mean of 0.40. Their density-of-states mass, with all bands and valleys, is 1.61 mₑ. Two bands of one spin meet at the edge, to within 5 meV.", "Two bands of one spin meet at the valence top, to within 5 meV.", "The gap of these bands, 1.57 eV, is well under HSE06's, 2.87, so a light band's mass is probably too light.", "The magnetic cell is twice as large as the crystal's primitive cell. That folds the bands, so the next band can be the same one, brought from another wavevector.", "The remaining notes are on the crystal's structure and ground state.", "Without a U, the gap in r²SCAN of a compound with moments on an open d shell can be several times too narrow."]}, "run_times": {"this_property": ["r²SCAN single point with band energies, 7 runs (24 atoms, 128 k-points, spin-polarised): from 15 s (bands at 2 k-points) to 1.9 min (bands at 320 k-points) on 16 vCPUs, summing to 6.4 min.", "BoltzTraP2, band interpolation and Boltzmann transport (24 atoms, 24 bands, 720 irreducible k-points): 25 s on 4 vCPUs (AMD EPYC).", "Together these used 1.7 vCPU-hours."]}}